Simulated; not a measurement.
{"formula": "LaMg3Sb3", "space_group": "R-3", "property": "refractive index and optical absorption", "method": {"name": "r²SCAN+rVV10 by independent particles, moved to HSE06's gap, without excitons, local fields, phonons or spin–orbit coupling", "program": "dft", "known_error": "In our tests on 54 crystals with direct gaps over 1.2 eV, it missed the refractive index measured below the gap by 3% on average, while Abbe numbers were about a quarter too high, and absorption near the edge was often only half the measured."}, "notes": ["If p, d or f levels of Sb form a band edge, spin–orbit coupling mixes them, which can brighten a weak or forbidden transition, though not one that parity forbids, and can shrink the spread between polarisations. r²SCAN+rVV10 misplaces the f levels of La, so the transitions from or to them are unreliable.", "The onsets share the error of HSE06's gap. In our tests on 150 semiconductors to which it gave 1 to 4 eV, HSE06 missed the measured gap by 0.3 eV on average, and was up to about 1 eV too narrow in ionic ones.", "Coordinates of k are in the reciprocal axes of the conventional cell.", "The remaining notes are on the crystal's structure and ground state.", "Without spin–orbit coupling, a narrow gap in r²SCAN+rVV10 of a compound of Sb, Te, Hg or Tl can be too wide as well as too narrow.", "With spin–orbit coupling a gap in r²SCAN+rVV10 is usually too narrow, so it needn't be nearer the real one than the gap without."], "caution": "Some of these results are doubtful; see the notes after them.", "structure": {"cell": {"a": 8.122, "c": 22.649}, "sites": [["La", "6c", 0, 0, 0.1662], ["Mg", "18f", 0.0041, 0.3263, 0.6221], ["Sb", "18f", 0.0027, 0.3416, 0.4174]], "relaxed_in": "r²SCAN+rVV10", "starting_structure": "a calculated one from the Alexandria database"}, "values": {"refractive_index_at_long_wavelengths": 3.25, "electronic_permittivity": 10.6, "refractive_index_at_589_nm": 4.53, "refractive_index_at_589_nm_by_polarisation": {"across c": 4.61, "along c": 4.49}, "birefringence_at_long_wavelengths": 0.151, "birefringence_at_589_nm": 0.12, "abbe_number": null, "onset_of_direct_absorption_at_1_per_μm_eV": 1.78, "onset_above_band_gap_eV": 0.64, "onset_of_direct_absorption_at_10_per_μm_eV": 2.0, "direct_absorption_at_589_nm_per_μm": 18, "efficiency_of_an_ideal_solar_cell_0.5_μm_thick_by_direct_absorption_percent": 15.4}, "ground_state": {"method": "r²SCAN+rVV10", "program": "dft", "energy_above_hull_meV_per_atom": 0, "magnetic_order": "none"}, "notes_on_the_results": {"notes": ["Every transition is moved up by 0.19 eV, which makes the least direct gap 1.75 eV, as in HSE06. The band gap in HSE06 is 1.14 eV, and without phonons nothing is absorbed between the two.", "The transition across r²SCAN+rVV10's least direct gap, at a point near k = (0.35, 0.03, 0.19), is weak: its Kane energy 2|p|²/m is 0.16 eV, as a mean over polarisations (0.01 across c and 0.45 along c). The first transition at that point whose mean Kane energy is 1 eV or more lies 0.77 eV higher.", "Some polarisation reaches 1 per μm at 1.76 eV, and at 1.86 eV all of them do, a spread of 0.10 eV. By axis, it is first reached at 1.86 eV across c and 1.76 eV along c.", "Up to 9 eV, the mean ε₂, smoothed, has a peak of 16 at 2.9 eV.", "Light of 589 nm lies above the direct gap, so the index there is the real part of a complex one, which we haven't tested and which can change fast with the wavelength. The mean index doesn't rise from 656 nm to 486, where it is 4.32 and 4.07, so it has no Abbe number.", "Sunlight (AM1.5G) offers 43.1 mA/cm² above the band gap of 1.14 eV, of which a film 500 nm thick on a mirror, with no reflection at its front, absorbs 20.3 by direct transitions. With only the radiative loss of a perfect absorber with that gap, a film's efficiency would be 15.4%. With so indirect a gap a real film also absorbs with a phonon's help, as silicon does, and could be far more efficient.", "Spin–orbit coupling, which is left out, narrows the least direct gap by 0.08 eV, and may move the onsets by as much."]}, "run_times": {"this_property": ["HSE06 single point with band energies (14 atoms, 50 k-points, bands at 4 k-points): 49 s on 16 vCPUs (AMD EPYC).", "r²SCAN+rVV10 single point with independent-particle optics, 2 runs (14 atoms, 50 k-points): 45 s (1 k-point for the optics, 51 empty bands) and 9.1 min (100 empty bands) on 4 vCPUs (AMD EPYC).", "Together these used 52 vCPU-minutes."]}}